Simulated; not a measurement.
{"formula": "K6MgH8", "space_group": "Fm-3m", "property": "effective masses", "method": {"name": "r²SCAN without spin–orbit coupling or phonons, as the bare bands' conductivity masses, averaged over each edge's carriers at 300 K", "program": "The DFT code and BoltzTraP2 26.3.1", "known_error": "We have no test on bands as narrow as its holes', whose masses depend strongly on the functional, and whose real carriers often hop as small polarons, while in our tests the electrons' masses of 12 semiconductors were 8% off HSE06's."}, "notes": ["The distance to the next band is the least at one k-point, among the states within 0.1 eV of the edge.", "The remaining notes are on the crystal's structure and ground state.", "The gap in r²SCAN is typically 20 to 30% too narrow, by our tests."], "structure": {"cell": {"a": 10.808}, "sites": [["K", "24d", 0, 0.25, 0.25], ["Mg", "4a", 0, 0, 0], ["H", "8c", 0.25, 0.25, 0.25], ["H", "24e", 0.1931, 0, 0]], "relaxed_in": "r²SCAN", "starting_structure": "a calculated one, made by putting other elements into a structure from the Materials Project or the Crystallography Open Database and relaxing it with the learned potential PET-OMat"}, "values": {"electron_mass_mₑ": 0.7, "electron_density_of_states_mass_mₑ": 0.69, "effective_density_of_conduction_states_at_300_K_per_cm3": 1.4e+19, "conduction_bottom_at": "Γ", "distance_to_the_next_conduction_band_eV": 1.37, "hole_mass_mₑ": 5.3, "hole_density_of_states_mass_mₑ": 10, "effective_density_of_valence_states_at_300_K_per_cm3": 8e+20, "valence_top_at": "X", "distance_to_the_next_valence_band_eV": 0.02}, "ground_state": {"method": "r²SCAN", "program": "dft", "energy_above_hull_meV_per_atom": 43, "magnetic_order": "none"}, "run_times": {"this_property": ["r²SCAN single point with band energies, 2 runs (15 atoms, 3×3×3 k-mesh): 7 s (bands at 16 k-points) and 10 s (bands at 32 k-points) on 4 vCPUs (Intel Xeon).", "r²SCAN single point with band energies, 3 runs (15 atoms, 3×3×3 k-mesh): from 6 s (bands at 94 k-points) to 14 s (bands at 320 k-points) on 16 vCPUs (Intel Xeon), summing to 29 s.", "BoltzTraP2, band interpolation and Boltzmann transport (15 atoms, 4 bands, 102 irreducible k-points): 4 s on 4 vCPUs (AMD EPYC).", "Together these used 9.1 vCPU-minutes."]}}